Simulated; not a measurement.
{"formula": "Tl2BaMnCl6", "space_group": "P2_1/c", "property": "magnetic ground state among collinear orders", "method": {"name": "r²SCAN+U+rVV10 (U = 1.7 eV on Mn)", "program": "dft", "known_error": "On oxides and halides with a U in our tests, it told rightly whether a magnet has a net moment or is an antiferromagnet in 158 of 184, missed measured ordered moments by 0.3 μB on average, and gave an order to 10 of 11 that really have none. Its competing phases and elements may have used any of our builds. Put on one zero, their energies agreed within 0.13 meV per atom in nine of ten, but about one magnetic run in fifty ended in another state."}, "notes": ["The moments are spins alone, and a site's is that within a sphere whose radius is about 0.4 of its atom's shortest bond.", "The values with spin–orbit coupling rest on a further run, with no atom moved and the spins started along c. All the others leave it out.", "In our tests on five chlorides and bromides, the gap in r²SCAN with a U was up to 1.5 eV too narrow.", "With spin–orbit coupling a gap in r²SCAN+U+rVV10 is usually too narrow, so it needn't be nearer the real one than the gap without."], "caution": "Some of these results are doubtful; see the notes after them.", "values": {"magnetic_order": "ferromagnetic", "kind_of_order_is_decided_in_this_method": false, "net_moment_μB_per_formula_unit": 5.0, "magnetisation_T": 0.2, "site_moments_μB": {"Mn": 4.5}, "with_spin_orbit": {"sizes_of_spin_moments_μB": {"Mn": 4.5}, "net_spin_moment_μB_per_formula_unit": 5.0}, "without_it_on_the_same_k_points": {"sizes_of_spin_moments_μB": {"Mn": 4.5}, "net_spin_moment_μB_per_formula_unit": 5.0}, "list_of_orders": [{"order": "spins opposed in all of the Mn–Mn pairs at 7.02 Å and all at 7.42 Å", "energy_meV_per_magnetic_atom": -0.4}, {"order": "spins opposed in all of the Mn–Mn pairs at 7.02 Å and none at 7.42 Å", "energy_meV_per_magnetic_atom": -0.4}, {"order": "spins opposed in none of the Mn–Mn pairs at 7.02 Å and half at 7.42 Å", "energy_meV_per_magnetic_atom": -0.3}, {"order": "spins opposed in none of the Mn–Mn pairs at 7.02 Å and all at 7.42 Å", "energy_meV_per_magnetic_atom": -0.2}, {"order": "parallel spins", "energy_meV_per_magnetic_atom": 0}]}, "structure": {"cell": {"a": 7.018, "b": 7.905, "c": 12.819, "beta": 124.51}, "sites": [["Tl", "4e", 0.2787, 0.0805, 0.7456], ["Ba", "2a", 0, 0, 0], ["Mn", "2d", 0.5, 0, 0.5], ["Cl", "4e", 0.158, 0.0392, 0.2723], ["Cl", "4e", 0.2384, 0.6621, 0.0431], ["Cl", "4e", 0.4059, 0.218, 0.0591]], "relaxed_in": "r²SCAN+U+rVV10 (U = 1.7 eV on Mn)", "starting_structure": "a calculated one from the Alexandria database"}, "ground_state": {"method": "r²SCAN+U+rVV10", "program": "dft", "energy_above_hull_meV_per_atom": 66}, "notes_on_the_results": {"notes": ["By their coarse meshes of k-points, the list's energies can be several meV off.", "The magnetic order is undecided, since the lowest states are too close to rank with confidence. One of them has opposed spins and no net moment, and the values are for another. The spins lie 7.0 Å or more apart and hardly couple, so they would be paramagnetic at all but the lowest temperatures.", "No state is clearly lower than this one, of those found from six collinear starts. The list's distances and energies, per Mn, are from rougher runs with fewer k-points, on the structure relaxed from parallel spins. With the full k-points, and relaxed only where that promised a gain, the best other state lies 0.3 meV per Mn lower. That is so slight that parallel spins are shown by convention. The gap depends on the order: in r²SCAN+U+rVV10 and on the same k-points, another state, with opposed spins and no net moment, has a gap that is 0.22 eV wider. The list leaves out further states, from −0.1 up."]}}